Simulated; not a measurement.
{"formula": "KNiTc2O8", "space_group": "C2/m", "property": "Bader charges", "method": {"name": "r²SCAN+U (U = 2.4 eV on Ni), with Bader's analysis of the density", "program": "our DFT code", "known_error": "In our tests on over 100 crystals, our DFT code's and VASP's mean charges of an element differed by 0.01 e in the median, and by about 0.3 e at most, in perchlorates, where our DFT code's match a calculation with all the electrons."}, "notes": ["Sites are numbered by element in the order of the structure's list, and are given only where an element's atoms differ by 0.05 e or more.", "A Bader charge is not an oxidation state: in a salt it's usually smaller, and in an alloy it also counts how the atoms share the space.", "Our own script averages the atoms' charges, and gives any maximum of the density on a bond between two like atoms of a non-metal or metalloid to those atoms.", "Electrons between the atoms, as in an electride, count as an atom's unless the density has a maximum there.", "The remaining notes are on the crystal's structure and ground state.", "r²SCAN+U can choose the wrong magnetic order, or give one to a crystal that really has none.", "With a U, an order of the d orbitals can distort a crystal far more than it really does."], "caution": "The crystal's structure or ground state is in some doubt; see the notes after the results.", "structure": {"cell": {"a": 8.738, "b": 5.716, "c": 7.72, "beta": 96.17}, "sites": [["K", "2a", 0, 0, 0], ["Ni", "2c", 0, 0, 0.5], ["Tc", "4i", 0.3802, 0, 0.7111], ["O", "4i", 0.229, 0, 0.5461], ["O", "4i", 0.3099, 0, 0.91], ["O", "8j", 0.0082, 0.2491, 0.3099]], "relaxed_in": "r²SCAN+U (U = 2.4 eV on Ni)", "starting_structure": "a calculated one from the Alexandria database"}, "values": {"mean_charges_e": {"K": 0.9, "Ni": 1.41, "Tc": 2.5, "O": -0.92}, "charges_of_unlike_sites_e": {"O1": -0.89, "O2": -0.87, "O3": -0.95}, "mean_basin_volumes_Å3": {"K": 20.1, "Ni": 8.6, "Tc": 11.7, "O": 16.8}}, "ground_state": {"method": "r²SCAN+U", "program": "our DFT code", "energy_above_hull_meV_per_atom": 65, "magnetic_order": "ferromagnetic", "kind_of_order_is_decided_in_this_method": false}, "notes_on_the_results": {"notes": ["The basins leave out 3% of the cell, where the density is under 0.001 electrons per bohr³.", "The remaining notes are on the crystal's structure and ground state.", "The crystal's relaxation moved far from the starting structure.", "The crystal's relaxation began in space group P-3m1 with 12 atoms in the primitive cell, and didn't keep that symmetry.", "The magnetic order is undecided, since the lowest states are too close to rank with confidence.", "The ground state's Fermi level lies about 0.3 eV above a gap of about 2.5 eV, with 1 electron between them for every 12 atoms.", "The crystal comes out as a metal with its U, which suits insulators: a U favours moments, and an order of charges or orbitals that would open a gap can be missed."]}, "run_times": {"this_property": ["Our DFT code, r²SCAN+U single point with Bader charges (12 atoms, 480 k-points, spin-polarised): 70 s on 16 vCPUs (Intel Xeon)."]}}